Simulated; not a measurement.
{"formula": "VS3O9", "space_group": "Cc", "property": "Bader charges", "method": {"name": "r²SCAN+U (U = 1 eV on V), with Bader's analysis of the density", "program": "our DFT code", "known_error": "In our tests on over 100 crystals, our DFT code's and VASP's mean charges of an element differed by 0.01 e in the median, and by about 0.3 e at most, in perchlorates, where our DFT code's match a calculation with all the electrons."}, "notes": ["Sites are numbered by element in the order of the structure's list, and are given only where an element's atoms differ by 0.05 e or more.", "A Bader charge is not an oxidation state: in a salt it's usually smaller, and in an alloy it also counts how the atoms share the space.", "Our own script averages the atoms' charges, and gives any maximum of the density on a bond between two like atoms of a non-metal or metalloid to those atoms.", "The remaining notes are on the crystal's structure and ground state.", "In our tests on oxides, the gap in r²SCAN with a U missed measured ones by 0.5 eV on average, and was about as often too wide as too narrow.", "r²SCAN+U can choose the wrong magnetic order, or give one to a crystal that really has none."], "values": {"mean_charges_e": {"V": 1.84, "S": 3.44, "O": -1.35}, "charges_of_unlike_sites_e": {"S1": 2.34, "S2": 4.0, "S3": 3.99, "O1": -1.29, "O2": -1.29, "O3": -1.41, "O4": -1.36, "O5": -1.36, "O6": -1.4, "O7": -1.26, "O8": -1.4, "O9": -1.4}, "mean_basin_volumes_Å3": {"V": 9.5, "S": 7.3, "O": 15.9}}, "structure": {"cell": {"a": 13.334, "b": 6.692, "c": 9.607, "beta": 123.07}, "sites": [["V", "4a", 0, 0.2041, 0], ["S", "4a", 0.0455, 0.3383, 0.69], ["S", "4a", 0.2701, 0.0141, 0.7723], ["S", "4a", 0.3598, 0.3688, 0.7019], ["O", "4a", 0.0391, 0.3175, 0.8369], ["O", "4a", 0.0508, 0.4529, 0.1471], ["O", "4a", 0.1562, 0.0227, 0.1167], ["O", "4a", 0.2646, 0.1447, 0.8861], ["O", "4a", 0.2402, 0.4299, 0.5831], ["O", "4a", 0.3333, 0.1731, 0.3425], ["O", "4a", 0.3556, 0.123, 0.7208], ["O", "4a", 0.4132, 0.4431, 0.8709], ["O", "4a", 0.4462, 0.388, 0.6548]], "relaxed_in": "r²SCAN+U (U = 1 eV on V)", "starting_structure": "a calculated one from the Alexandria database"}, "ground_state": {"method": "r²SCAN+U", "program": "our DFT code", "energy_above_hull_meV_per_atom": 89, "magnetic_order": "antiferromagnetic"}, "notes_on_the_results": {"notes": ["The basins leave out 3% of the cell, where the density is under 0.001 electrons per bohr³."]}, "run_times": {"this_property": ["Our DFT code, r²SCAN+U single point with Bader charges (52 atoms, 60 k-points, spin-polarised): 2.9 min on 16 vCPUs (AMD EPYC)."]}}